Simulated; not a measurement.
{"title": "The residual resistivity of Al3Sc (L12) with Sb on sites of Al, 12.0 for each 100 of all its sites, which is 16% of its Al sites", "composition, at.%": {"Sc": 25.0, "Al": 63.0, "Sb": 12.0}, "the perfect crystal": "Al3Sc (L12), Pm-3m (221)", "series": ["The residual resistivity of Al3Sc (L12) with Sb on sites of Al", "The residual resistivity of Al3Sc (L12) with defects, about 12 for each 100 of all the crystal's sites", "The residual resistivity of aluminides with Sb on sites of Al, about 12 for each 100 of all the crystal's sites"], "method": "The Kubo–Greenwood formula, summed by our own script on the levels and velocities of plane-wave PAW DFT in VASP 6.6.1, in r²SCAN, PBEsol and LDA, all on structures that PBEsol relaxed at 400 eV on 2×2×2 k-points. Each method has one self-consistent run on each cell, on 8 other inequivalent k-points, at 400 eV, with a Gaussian smearing of 0.1 eV and the PBE PAW datasets Al, Sc_sv and Sb. The runs have no spin, and no moments were tried. A periodic cell conducts perfectly by itself, so each one's conductivity, as a mean over directions, was summed with an added scattering rate η of 0.1 to 0.5 eV (a Lorentzian's half width), and fitted to 1/(ρ + aη) + cη. The result is the cells' mean ρ, and the extrapolation is our own. The atoms are at rest, so it leaves out phonons, as well as grain boundaries, surfaces, spin–orbit coupling and localisation beyond the cell.", "structures found by": "Three supercells of different shapes each had 52 Sc and 156 Al sites. In each, 25 random Al atoms were replaced by Sb. Each cell was shaken and relaxed on the learned potential PET-MAD, and PBEsol then relaxed its atoms and its cell. The disorder is frozen in, and wasn't annealed. We didn't calculate whether the crystal would hold so much, or would hold it in this form, so a real film may instead have other defects, clusters or a second phase.", "our tests": "We compared about 680 of our results with about 3 defects for each 100 sites, in PBEsol, with the dilute limit by another method and program, which they needn't match exactly. In hosts with ample carriers, about 530 defects with no spin gave a median of 0.99 times that limit, with four fifths between 0.78 and 1.22 times, and all between 0.3 and 2.5. Another 70 weak scatterers, whose limit is under 5 µΩ·cm, gave 0.8 to 2.3 times, and 34 that were run with spin 0.2 to 1.9. In semimetals and other hosts with few carriers, 46 gave 0.1 to 3.3 times. That leaves out the cases that we call unresolved and ten whose guests lay in another place, and no larger amount was compared. The functionals share these errors, so their spread is no bound on them.", "lab check": "This method narrowly passed its lab check on crystals. r²SCAN (or PBEsol, for three with moments) was off by a factor of 1.32 on average, where our limit for passing is 1.35, against the measured residual resistivities of 21 crystals with 2 to 26% of vacancies or solutes. It gave 0.6 to 1.3 times the measured value, but 3.5 times for one nitride whose perfect crystal is unstable. It put in the right order all ten pairs that differ only in amount, and whose measured values differ by over 20%. None had interstitials or exchanged atoms, and none was of NiAl, TiN, Ru, Mo, Rh or Ir.", "results": {"r²SCAN": {"the residual resistivity, in µΩ·cm": 38.4, "the same from each cell alone, µΩ·cm": [40.3, 38.3, 36.5], "the same from η of 0.2 to 0.6 eV, µΩ·cm": 40.6, "the same for the perfect crystal, which should give zero, µΩ·cm": 0.2, "states at the Fermi level, per eV and atom": 0.4, "the perfect crystal's states there": 0.29}, "PBEsol": {"the residual resistivity, in µΩ·cm": 36.5, "the same from each cell alone, µΩ·cm": [39.2, 36.2, 34.1], "the same from η of 0.2 to 0.6 eV, µΩ·cm": 38.6, "the same for the perfect crystal, which should give zero, µΩ·cm": 0.3, "states at the Fermi level, per eV and atom": 0.43, "the perfect crystal's states there": 0.31}, "LDA": {"the residual resistivity, in µΩ·cm": 36.5, "the same from each cell alone, µΩ·cm": [39.2, 36.1, 34.1], "the same from η of 0.2 to 0.6 eV, µΩ·cm": 38.6, "the same for the perfect crystal, which should give zero, µΩ·cm": 0.3, "states at the Fermi level, per eV and atom": 0.43, "the perfect crystal's states there": 0.31}}, "the methods' range, as % of their mean": 5, "the resistivity over the number of defects for each 100 of all the sites, µΩ·cm": {"r²SCAN": 3.2, "PBEsol": 3.0, "LDA": 3.0}, "each element's rough share of the states at the Fermi level within the atoms' spheres, in r²SCAN, %": {"Sc": 55, "Al": 32, "Sb": 13}, "the relaxed cells, in PBEsol": {"density, g/cm³": 3.93, "the perfect crystal's density, g/cm³": 3.09, "swelling over the perfect crystal with as many sites, % by volume (unsure by 0.5 points or more)": 7.0, "the largest principal strain of any cell against the perfect crystal, at equal volumes, % (unsure by up to 2 points)": 1.3, "rms move of the atoms from their sites, Å": 0.11, "shortest and typical distance from an atom of the first element to the nearest of the second, Å": {"Sb–Sb": [2.92, 3.2], "Sb–Sc": [2.83, 2.9], "Sb–Al": [2.81, 2.91], "Sc–Sc": [3.98, 4.11], "Sc–Al": [2.81, 2.88], "Al–Al": [2.72, 2.82]}}, "the first cell": {"vectors, Å": [[0.006, 8.339, -12.516], [-0.006, 12.524, 8.354], [16.676, -0.002, -0.009]], "atoms, Å": [["Al", 0.06, 10.42, -10.48], ["Al", 2.12, 8.44, -10.52], ["Al", 2.12, 2.17, 0.07], ["Al", 16.59, 6.24, -2.14], ["Al", 2.05, 4.01, -2.14], ["Al", 2.03, 6.31, -4.14], ["Al", 16.66, 6.06, 2.16], ["Al", 2.1, 4.08, 2.15], ["Al", 0.01, 10.41, -6.25], ["Al", 2.04, 8.22, -6.27], ["Al", 2.04, 10.39, -8.39], ["Al", 2.09, 8.32, -2.08], ["Al", 0.04, 10.58, 2.05], ["Al", 2.15, 10.51, 0.0], ["Al", 0.14, 10.37, 6.29], ["Al", 2.12, 16.68, -6.27], ["Al", 2.12, 10.48, 4.2], ["Al", 0.05, 14.57, -6.25], ["Al", 2.06, 12.61, -6.31], ["Al", 2.1, 14.55, -8.31], ["Al", 2.23, 12.59, -2.06], ["Al", 2.18, 14.57, -4.26], ["Al", 16.64, 14.58, 2.11], ["Al", 2.12, 12.54, 2.13], ["Al", 2.15, 14.57, 0.07], ["Al", 16.6, 2.18, -2.09], ["Al", 2.12, 14.61, 4.16], ["Al", 16.67, 18.79, -2.09], ["Al", 2.15, 16.66, -2.14], ["Al", 2.1, 18.74, -4.04], ["Al", 16.5, 6.3, -6.2], ["Al", 4.19, 10.42, -10.44], ["Al", 6.26, 8.34, -10.45], ["Al", 6.25, 2.08, 0.03], ["Al", 6.35, 4.12, -2.09], ["Al", 6.35, 6.24, -4.21], ["Al", 4.26, 6.19, 2.11], ["Al", 6.26, 4.14, 2.05], ["Al", 6.32, 6.25, 0.06], ["Al", 6.36, 8.28, -6.29], ["Al", 6.33, 10.41, -8.49], ["Al", 4.19, 10.32, -2.02], ["Al", 6.34, 8.41, -2.06], ["Al", 6.31, 10.33, -4.17], ["Al", 4.24, 10.52, 2.11], ["Al", 6.23, 8.35, 2.08], ["Al", 6.26, 10.34, 0.1], ["Al", 4.22, 10.41, 6.25], ["Al", 6.21, 16.82, -6.33], ["Al", 6.24, 10.47, 4.14], ["Al", 4.15, 14.6, -6.34], ["Al", 6.24, 12.47, -6.37], ["Al", 6.19, 6.25, 4.07], ["Al", 4.07, 14.68, -2.0], ["Al", 4.27, 14.55, 2.11], ["Al", 6.26, 12.52, 2.09], ["Al", 6.23, 14.67, 0.04], ["Al", 4.3, 2.16, -2.08], ["Al", 6.23, 12.53, 6.27], ["Al", 6.27, 14.62, 4.18], ["Al", 4.29, 18.79, -2.16], ["Al", 6.24, 16.75, -2.01], ["Al", 6.24, 18.79, -4.2], ["Al", 4.34, 6.31, -6.2], ["Al", 6.25, 4.16, -6.24], ["Al", 6.27, 6.27, -8.35], ["Al", 8.35, 10.42, -10.49], ["Al", 10.41, 8.45, -10.5], ["Al", 10.39, 2.11, -0.06], ["Al", 8.3, 6.25, -2.08], ["Al", 10.4, 4.25, -2.02], ["Al", 10.41, 6.21, -4.11], ["Al", 8.32, 6.23, 2.07], ["Al", 10.39, 4.15, 2.02], ["Al", 10.4, 6.25, -0.01], ["Al", 8.23, 10.47, -6.29], ["Al", 10.43, 10.46, -8.46], ["Al", 8.4, 10.33, -2.07], ["Al", 10.41, 8.31, -2.08], ["Al", 10.41, 10.48, -4.07], ["Al", 8.31, 10.44, 2.06], ["Al", 10.34, 8.26, 2.08], ["Al", 10.32, 10.39, -0.04], ["Al", 8.23, 10.52, 6.26], ["Al", 10.24, 10.55, 4.11], ["Al", 10.44, 12.31, -6.32], ["Al", 10.45, 6.18, 4.03], ["Al", 8.4, 14.65, -1.93], ["Al", 10.36, 12.41, -1.99], ["Al", 8.23, 14.63, 2.05], ["Al", 10.31, 12.56, 2.04], ["Al", 10.38, 14.63, 0.12], ["Al", 8.25, 2.09, -2.02], ["Al", 10.29, 12.55, 6.34], ["Al", 8.2, 18.79, -2.14], ["Al", 10.38, 16.71, -2.1], ["Al", 10.35, 18.84, -3.99], ["Al", 8.24, 6.19, -6.23], ["Al", 10.42, 4.23, -6.26], ["Al", 12.43, 10.45, -10.51], ["Al", 14.6, 8.34, -10.42], ["Al", 14.58, 2.1, 0.07], ["Al", 12.48, 6.24, -2.09], ["Al", 14.55, 4.14, -2.11], ["Al", 14.56, 6.24, -4.13], ["Al", 12.43, 6.16, 2.04], ["Al", 14.56, 4.24, 2.02], ["Al", 14.58, 6.16, -0.12], ["Al", 12.53, 10.48, -6.21], ["Al", 14.56, 8.3, -6.19], ["Al", 12.5, 10.41, -2.06], ["Al", 14.49, 8.26, -2.08], ["Al", 14.53, 10.41, -4.25], ["Al", 14.54, 10.48, 0.03], ["Al", 14.64, 16.47, -6.27], ["Al", 12.56, 14.52, -6.33], ["Al", 14.61, 12.56, -6.2], ["Al", 14.62, 14.47, -8.27], ["Al", 14.5, 12.42, -2.08], ["Al", 14.59, 14.58, -4.28], ["Al", 12.56, 14.64, 2.05], ["Al", 14.62, 12.64, 2.06], ["Al", 14.63, 14.66, 0.16], ["Al", 12.54, 2.12, -2.02], ["Al", 14.64, 12.76, 6.27], ["Al", 14.57, 14.65, 4.15], ["Al", 12.54, 18.79, -2.1], ["Al", 14.62, 16.8, -1.99], ["Al", 12.65, 6.22, -6.19], ["Al", 14.62, 4.18, -6.23], ["Al", 14.6, 6.3, -8.34], ["Sc", 0.03, 0.03, -0.01], ["Sc", 0.01, 4.18, -4.16], ["Sc", 16.65, 4.13, -0.02], ["Sc", 16.67, 8.35, -8.34], ["Sc", 16.65, 8.35, -4.15], ["Sc", 0.03, 8.34, 0.0], ["Sc", 0.01, 8.31, 4.2], ["Sc", 0.02, 12.46, -8.32], ["Sc", 0.02, 12.49, -4.16], ["Sc", 0.02, 12.55, 0.03], ["Sc", 0.05, 12.6, 4.22], ["Sc", 0.04, 16.65, -4.16], ["Sc", 0.05, 16.72, 0.03], ["Sc", 4.18, 0.02, -0.01], ["Sc", 4.19, 4.18, -4.15], ["Sc", 4.2, 4.18, -0.02], ["Sc", 4.2, 8.32, -8.36], ["Sc", 4.2, 8.34, -4.2], ["Sc", 4.14, 8.29, 0.02], ["Sc", 4.18, 8.35, 4.15], ["Sc", 4.17, 12.51, -8.39], ["Sc", 4.26, 12.49, -4.18], ["Sc", 4.18, 12.52, 0.02], ["Sc", 4.19, 12.56, 4.2], ["Sc", 4.16, 16.72, -4.19], ["Sc", 4.16, 16.73, 0.05], ["Sc", 8.31, 8.34, -12.52], ["Sc", 8.35, 4.17, -4.17], ["Sc", 8.32, 4.17, -0.01], ["Sc", 8.37, 8.35, -8.36], ["Sc", 8.34, 8.33, -4.17], ["Sc", 8.32, 8.3, 0.02], ["Sc", 8.29, 8.36, 4.12], ["Sc", 8.35, 12.44, -8.42], ["Sc", 8.24, 12.5, -4.17], ["Sc", 8.33, 12.53, 0.03], ["Sc", 8.29, 12.56, 4.17], ["Sc", 8.33, 16.68, -4.2], ["Sc", 8.31, 16.7, 0.01], ["Sc", 12.5, 0.03, 0.01], ["Sc", 12.47, 4.16, -4.18], ["Sc", 12.49, 4.16, -0.02], ["Sc", 12.48, 8.34, -8.34], ["Sc", 12.49, 8.33, -4.15], ["Sc", 12.49, 8.32, 0.02], ["Sc", 12.57, 8.33, 4.12], ["Sc", 12.48, 12.5, -8.37], ["Sc", 12.5, 12.5, -4.15], ["Sc", 12.47, 12.54, 0.05], ["Sc", 12.49, 12.59, 4.16], ["Sc", 12.51, 16.69, -4.21], ["Sc", 12.51, 16.74, 0.04], ["Sb", 2.01, 6.14, 0.0], ["Sb", 16.54, 10.43, -2.01], ["Sb", 2.1, 10.43, -4.2], ["Sb", 2.08, 8.45, 2.16], ["Sb", 16.66, 14.59, -2.08], ["Sb", 2.12, 12.59, 6.3], ["Sb", 2.1, 4.14, -6.19], ["Sb", 2.12, 6.32, -8.51], ["Sb", 4.33, 6.25, -2.14], ["Sb", 4.29, 10.4, -6.39], ["Sb", 6.27, 12.38, -1.98], ["Sb", 6.18, 14.71, -4.11], ["Sb", 10.42, 8.46, -6.19], ["Sb", 10.37, 16.78, -6.35], ["Sb", 8.26, 14.51, -6.45], ["Sb", 10.38, 14.48, -4.1], ["Sb", 10.39, 14.63, 4.21], ["Sb", 10.4, 6.23, -8.46], ["Sb", 14.57, 10.44, -8.36], ["Sb", 12.31, 10.46, 2.07], ["Sb", 14.67, 8.13, 2.02], ["Sb", 12.37, 10.57, 6.22], ["Sb", 14.76, 10.52, 4.24], ["Sb", 12.65, 14.63, -1.98], ["Sb", 14.67, 18.79, -4.16]]}, "run_times": ["relaxations with the learned potential PET-MAD, and not DFT, 4 runs (208 atoms): 29 to 47 s each on 4 vCPUs (AMD EPYC).", "PBEsol relaxation, in VASP, 4 runs (208 atoms): 578 to 2,474 s each on 32 vCPUs (AMD EPYC).", "r²SCAN single point with optical matrix elements, in VASP, 6 runs (208 atoms): 1,644 to 2,415 s each on 32 vCPUs (AMD EPYC).", "PBEsol single point with optical matrix elements, in VASP, 6 runs (208 atoms): 1,026 to 2,054 s each on 32 vCPUs (AMD EPYC, Intel Xeon).", "LDA single point with optical matrix elements, in VASP, 6 runs (208 atoms): 1,176 to 2,592 s each on 32 vCPUs (AMD EPYC, Intel Xeon)."]}